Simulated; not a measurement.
{"formula": "SrNi2Sn", "space_group": "P6_3/mmc", "property": "Mössbauer parameters", "of": {"nucleus": "119Sn"}, "method": {"name": "r²SCAN", "program": "dft", "known_error": "In our tests its isomer shifts missed 27 measured ones by 0.12 mm/s on average, and its splittings were typically a quarter off, and too large for tin(II)."}, "notes": ["The parameters are for atoms at rest. Velocities are for the γ ray of 23.87 keV. The splitting has the sign of eQVzz, for the excited level's tabulated quadrupole moment Q of −132 mb (Stone, IAEA, INDC(NDS)-0833, 2021).", "The isomer shift is against CaSnO₃ or SnO₂, from the density at the nucleus by a straight line that is fitted to the measured shifts of 27 sites. How well it ranks similar crystals hasn't been tested.", "Spin–orbit coupling is left out, which can move the gradients at and beside Sn. In our tests it moved some heavy elements' by next to nothing, and Bi's in Bi₂Se₃ by over half."], "structure": {"cell": {"a": 4.347, "c": 10.535}, "sites": [["Sr", "2c", "1/3", "2/3", 0.25], ["Ni", "4f", "1/3", "2/3", 0.5308], ["Sn", "2a", 0, 0, 0]], "relaxed_in": "r²SCAN", "starting_structure": "a calculated one from the Alexandria database"}, "values": {"sites": {"Sn": {"isomer_shift_mm_per_s": 1.54, "quadrupole_splitting_mm_per_s": -1.79, "Vzz_1e21_V_per_m2": 21.7, "asymmetry": 0, "Vzz_axis": "along c"}}}, "ground_state": {"method": "r²SCAN", "program": "dft", "energy_above_hull_meV_per_atom": 77, "magnetic_order": "none"}, "notes_on_the_results": {"notes": ["By Löwdin's projections, Sn's valence shell holds 1.35 s and 3.29 p electrons, of which the p orbital along the axis of Vzz holds 1.06 electrons, and the two across it 1.12 each on average. These counts move charge from anions to cations, so they compare only between sites with like neighbours, and to about 0.03 electron. In our tests an imbalance of under 0.2 electron followed the gradient poorly. In a few test crystals an s electron was worth about +3.6 mm/s of shift, and a p electron −0.4."]}, "run_times": {"this_property": ["r²SCAN single point with electric field gradients (8 atoms, 2,888 k-points): 17 s on 16 vCPUs (Intel Xeon).", "r²SCAN single point with electric field gradients (8 atoms, 1,350 k-points): 29 s on 4 vCPUs (Intel Xeon).", "r²SCAN single point (8 atoms, 720 k-points): 22 s on 4 vCPUs (Intel Xeon).", "Together these used 7.9 vCPU-minutes."]}}